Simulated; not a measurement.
{"formula": "PuClF", "space_group": "P-6m2", "property": "effective masses", "method": {"name": "r²SCAN without spin–orbit coupling or phonons, as the bare bands' conductivity masses, averaged over each edge's carriers at 300 K", "program": "The DFT code and BoltzTraP2 26.3.1"}, "notes": ["A carrier's mass is the harmonic mean over directions.", "The distance to the next band is the least at one k-point, among the states within 0.1 eV of the edge.", "The masses are averaged over magnetic domains.", "The moments are held in their order, which a real crystal may have lost at 300 K. Another order, even of nearly the same energy, can halve or double a heavy mass.", "Values are capped at 50 mₑ. A heavier mass is only rough, and the interpolation's noise can make it far too light.", "The magnetic cell is 4 times as large as the crystal's primitive cell. That folds the bands, so the next band can be the same one, brought from another wavevector.", "In reality an actinide's 5f bands are much changed by spin–orbit coupling and by correlation, which are left out, so the figures for any edge that is made of them are only a rough guide.", "The remaining notes are on the crystal's structure and ground state.", "A partly filled 5f shell has several states in r²SCAN, and a calculation can end in one that is up to 0.1 eV per atom above the lowest, with another gap and another ranking of the magnetic orders.", "r²SCAN puts the filled 5f levels of plutonium too high and the empty ones too low, so the real gap may be much wider than r²SCAN's, as it was by 1.5 to 2 eV in our tests of three dioxides.", "The ground state's two gaps alone don't show whether spin–orbit coupling has inverted the bands.", "With spin–orbit coupling a gap in r²SCAN is usually too narrow, unless the bands are inverted, so it needn't be nearer the real one than the gap without.", "r²SCAN can choose the wrong magnetic order, or give one to a crystal that really has none."], "caution": "Some of these results are doubtful; see the notes after them.", "structure": {"cell": {"a": 4.251, "c": 3.654}, "sites": [["Pu", "1a", 0, 0, 0], ["Cl", "1d", "1/3", "2/3", 0.5], ["F", "1e", "2/3", "1/3", 0]], "relaxed_in": "r²SCAN", "starting_structure": "a calculated one from the Alexandria database"}, "values": {"electron_mass_mₑ": 4.6, "electron_masses_by_direction_mₑ": {"in the ab plane": 46, "along c": 1.6}, "electron_density_of_states_mass_mₑ": 7.9, "effective_density_of_conduction_states_at_300_K_per_cm3": 5.5e+20, "distance_to_the_next_conduction_band_of_its_spin_eV": 0.0, "hole_mass_mₑ": 24, "hole_masses_by_direction_mₑ": {"in the ab plane": "over 50", "along c": 8.2}, "hole_density_of_states_mass_mₑ": 31, "effective_density_of_valence_states_at_300_K_per_cm3": 4.3e+21, "distance_to_the_next_valence_band_of_its_spin_eV": 0.0}, "ground_state": {"method": "r²SCAN", "program": "dft", "energy_above_hull_meV_per_atom": 26, "magnetic_order": "antiferromagnetic"}, "notes_on_the_results": {"notes": ["Holes: 430 mₑ in the ab plane and 8.20 along c, with a harmonic mean of 23.7. Their density-of-states mass, with all bands and valleys, is 30.7 mₑ. At the edge's own wavevector, the next band of its spin lies 0.01 eV lower. Among the states within 0.1 eV of the edge, that vertical distance falls to zero.", "HSE06 puts a band edge in another valley, so the masses may differ from these.", "The remaining notes are on the crystal's structure and ground state.", "The ground state's moments on plutonium are the spins alone, without the orbital moments that spin–orbit coupling brings. The real moments on plutonium, and their order, may be quite different, or they may vanish."], "on_the_method": {"known_error": "We have no test on magnets or on bands as narrow as its electrons' and holes', whose masses depend strongly on the functional, and whose real carriers often hop as small polarons."}}, "run_times": {"this_property": ["r²SCAN single point with band energies, 5 runs (12 atoms, 360 k-points, spin-polarised): from 93 s (bands at 320 k-points) to 3.6 min (bands at 185 k-points) on 16 vCPUs, summing to 14 min.", "BoltzTraP2, band interpolation and Boltzmann transport (12 atoms, 28 bands, 199 irreducible k-points): 7 s on 4 vCPUs (AMD EPYC).", "Together these used 3.6 vCPU-hours."]}}